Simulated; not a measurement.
{"formula": "MgAl2C2", "space_group": "P-3m1", "property": "point defect", "of": {"defect": "Al vacancy"}, "method": {"name": "HSE06 supercell at one k-point, with the atoms held where r²SCAN left them after a search in PBEsol, and corrected for its size", "program": "VASP 6.6.1, with our DFT code for the band gap and the permittivities, and pydefect 0.10.1 for the correction", "known_error": "This sort of defect wasn't checked systematically, but donors' levels deeper than 0.1 eV were 0.3 eV from measured ones on average, and anion vacancies' 0.5 eV; it binds localised holes less deeply than our study in r²SCAN, by up to 2 eV in the widest gaps."}, "notes": ["Charges from +3 to −3 were calculated, in a supercell of 90 atoms whose images lie 10.1 Å apart. There, at one mean-value k-point, away from Γ, VASP relaxed 29 defect structures with PBEsol, and then, with r²SCAN, the best at each charge that the defect held. A relaxation stops, often at its first step in the second functional, once it is predicted to gain under 4 meV more in the first or 8 meV in the second, and that gain is counted. One that runs out of steps may have up to 50 meV left. The size correction (after Kumagai and Oba) uses a static permittivity of 15 to 30 by axis.", "At a charge of −1 or above, the vacancy's holes can bond the anions around it in many ways. So further starting structures brought those anions together, or moved one towards the empty site. The most promising new structures, if any, were also relaxed in r²SCAN, and count where it finds them clearly lower. A still lower one isn't ruled out.", "Only the nearest neighbours are listed, so longer bonds may be left out.", "The remaining notes are on the crystal's structure and ground state.", "The gap in r²SCAN is typically 20 to 30% too narrow, by our tests."], "caution": "Some of these results are doubtful; see the notes after them.", "values": {"host_band_gap_eV": 2.49, "stable_charges": null, "transition_levels": [{"charges": "+3/-2", "above_valence_band_eV": null, "below_conduction_band_eV": null}, {"charges": "-2/-3", "above_valence_band_eV": 0.87, "below_conduction_band_eV": 1.62}]}, "structure": {"cell": {"a": 3.373, "c": 5.785}, "sites": [["Mg", "1a", 0, 0, 0], ["Al", "2d", "1/3", "2/3", 0.3506], ["C", "2d", "1/3", "2/3", 0.7296]], "relaxed_in": "r²SCAN", "starting_structure": "a measured one from the Crystallography Open Database"}, "ground_state": {"method": "r²SCAN", "program": "our DFT code", "energy_above_hull_meV_per_atom": 0, "magnetic_order": "none"}, "notes_on_the_results": {"notes": ["VASP then ran HSE06 on eight of the defect's structures and on the perfect cell, with the atoms held. Those are the states that were stable in r²SCAN or might become so, and the hybrid hasn't tested any other charge. The valence-band top is the perfect cell's highest level, moved by r²SCAN's step from its k-point to the true top, and the gap of 2.5 eV is HSE06's by our DFT code.", "As the Fermi level rises through the gap, the defect's charge seems to go from +3 to −2, then −3. (+3/−2) isn't settled: at a charge of 0, a further hole may well be held like the one before it, but this method can't show by how much. The charge of +3 may not be stable at all, since the state at a charge of 0 may lie lower. (−2/−3) lies 0.87 eV above the valence-band top and 1.62 eV below the conduction-band bottom.", "Counting from the valence-band top, the study from r²SCAN's energies, in the same gap, has (+3/−2) unsettled at 0.74 eV; (−2/−3) at 1.09 eV. That study's energy at a charge of −2 isn't plain r²SCAN's, whose self-interaction tends to spread a carrier. The trapped hole's energy is taken from its orbital, as calculated in the same structure without that carrier. Not all of that study's levels are settled.", "At a charge of −3, its 4 nearest C (at first 2.00 to 2.19 Å away) move about 0.15 Å outwards. At a charge of −2, with one unpaired electron and 48% of the atoms' spin on one C, its 4 nearest C (at first 2.00 to 2.19 Å away) move about 0.15 Å outwards. At a charge of +3, one C atom nearby moves 2.7 Å, into the empty site, and then has 2 C at 1.35 Å.", "With self-interaction taken out, the study in r²SCAN traps a hole 1.09 eV from the valence-band top, at a charge of −2. Methods can differ by half an eV or more on such a carrier, even on one structure.", "These further numbers aren't settled. By HSE06's own states, at +3, +2, +1, 0, −1, −2 and −3, (0/−1) lies 0.95 eV inside the valence band, and (+3/−2) lies 0.76 eV above the valence-band top.", "HSE06 often makes so wide a gap too narrow, by a few tenths of an eV or, in the widest, by over 2 eV, so levels may lie further from one edge or both than is given, and one just inside the true gap may be missed."]}, "run_times": {"this_property": ["Our DFT code, r²SCAN single point (5 atoms, 196 k-points): 5 s on 4 vCPUs (AMD EPYC).", "Our DFT code, HSE06 single point with band energies (5 atoms, 196 k-points, bands at 3 k-points): 16 s on 16 vCPUs (AMD EPYC).", "Our DFT code, r²SCAN single point with band energies (5 atoms, 375 k-points, bands at 4 k-points): 3 s on 4 vCPUs (Intel Xeon 6975P-C).", "Our DFT code, r²SCAN DFPT Γ-point phonons, permittivity and Born charges with their ground state (5 atoms, 196 k-points, further k-points of its own for the field's response): 10 s on 4 vCPUs (AMD EPYC 9R45).", "pydefect, finite-size charge corrections, 47 runs: 1 to 6 s each on 4 vCPUs, summing to 2.0 min.", "Its runs, timed or not, include those on the perfect crystal, and the semilocal search for the defect's structures."]}}